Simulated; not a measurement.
{"formula": "Ba2PdPt4In3", "space_group": "P-4m2", "property": "Bader charges", "method": {"name": "r²SCAN, with Bader's analysis of the density", "program": "our DFT code", "known_error": "In our tests on over 100 crystals, our DFT code's and VASP's mean charges of an element differed by 0.01 e in the median, and by about 0.3 e at most, in perchlorates, where our DFT code's match a calculation with all the electrons."}, "notes": ["Sites are numbered by element in the order of the structure's list, and are given only where an element's atoms differ by 0.05 e or more.", "A Bader charge is not an oxidation state: in a salt it's usually smaller, and in an alloy it also counts how the atoms share the space.", "Our own script averages the atoms' charges, and gives any maximum of the density on a bond between two like atoms of a non-metal or metalloid to those atoms.", "Electrons between the atoms, as in an electride, count as an atom's unless the density has a maximum there.", "The values leave out spin–orbit coupling."], "structure": {"cell": {"a": 4.609, "c": 11.097}, "sites": [["Ba", "2g", 0, 0.5, 0.2445], ["Pd", "1a", 0, 0, 0], ["Pt", "1c", 0.5, 0.5, 0.5], ["Pt", "1d", 0, 0, 0.5], ["Pt", "2g", 0, 0.5, 0.8633], ["In", "1b", 0.5, 0.5, 0], ["In", "2g", 0, 0.5, 0.6234]], "relaxed_in": "r²SCAN", "starting_structure": "a calculated one from the Alexandria database"}, "values": {"mean_charges_e": {"Ba": 1.33, "Pd": -0.28, "Pt": -1.03, "In": 0.58}, "charges_of_unlike_sites_e": {"Pt1": -0.96, "Pt2": -0.93, "Pt3": -1.11}, "mean_basin_volumes_Å3": {"Ba": 25.4, "Pd": 21.0, "Pt": 26.5, "In": 19.3}}, "ground_state": {"method": "r²SCAN", "program": "our DFT code", "energy_above_hull_meV_per_atom": 88, "magnetic_order": "none"}, "run_times": {"this_property": ["Our DFT code, r²SCAN single point with Bader charges (10 atoms, 384 k-points): 39 s on 4 vCPUs (AMD EPYC)."]}}